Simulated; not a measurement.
{"formula": "CuIn2PSe2", "space_group": "I-4m2", "property": "surface energy and band edges", "of": {"face": "(1 0 0)", "termination": "CuIn2PSe2, with CuIn2PSe2 at 2.06 Å beneath it as cut"}, "method": {"name": "r²SCAN+rVV10 on a slab, with HSE06 for the band edges that are marked so", "program": "dft", "known_error": "In our tests on ten faces, ionisation energies were on average 0.4 eV off in HSE06 and 0.8 in r²SCAN, and up to 1.1 and 1.7 too low (MgO), and seven faces' affinities 0.3 and 0.4 eV off on average, and up to 0.9 and 1.2; the surface energy is untested."}, "notes": ["Those differ slightly, which adds to the error of any difference between the runs, and can by itself fail a check.", "The band edges given are the crystal's own.", "The surface stress is rough: in our test on one face of a metal, it went from 0.8 to 1.9 N/m with the mesh and the thickness.", "The cut breaks 2.8 Cu–Se (2.42 Å), 2.8 In–P (2.54 Å) and 2.8 In–Se (2.62 Å) bonds per nm², for the two new faces together.", "The slab is bare and stoichiometric. A learned potential (PET-OMat) chose its cut and starting positions, from which r²SCAN+rVV10 relaxed it, with its middle held. A reconstruction may have been missed.", "The remaining notes are on the crystal's structure and ground state.", "r²SCAN+rVV10 puts Cu's and Ag's filled d levels too high, so such a compound's gap is typically 0.6 to 1.1 eV too narrow, and can close."], "caution": "Some of these results are doubtful; see the notes after them.", "values": {"surface_energy_J_per_m2": 0.71, "ionisation_energy_eV": 4.84, "electron_affinity_eV": 4.72, "ionisation_energy_hse06_eV": 5.33, "electron_affinity_hse06_eV": 4.51, "work_function_eV": 4.49, "gap_at_face_eV": 0.0, "tensile_surface_stress_averaged_over_directions_N_per_m": 0.5, "outer_atoms_move_out_from_slab_middle_A": {"Se": 0.22, "Cu": -0.51, "P": 0.23, "In": {"least": -0.55, "greatest": -0.44}}}, "structure": {"cell": {"a": 4.131, "c": 17.335}, "sites": [["Cu", "2a", 0, 0, 0], ["In", "4e", 0, 0, 0.3352], ["P", "2c", 0, 0.5, 0.25], ["Se", "4f", 0, 0.5, 0.5722]], "relaxed_in": "r²SCAN+rVV10", "starting_structure": "a calculated one, made by putting other elements into a structure from the Materials Project or the Crystallography Open Database and relaxing it with the learned potential PET-OMat", "slab": {"atoms": 48, "thickness_A": 16.5, "surface_cell": {"a": 4.13, "b": 17.34, "gamma": 90.0}}}, "ground_state": {"method": "r²SCAN+rVV10", "program": "dft", "energy_above_hull_meV_per_atom": 12, "magnetic_order": "none"}, "notes_on_the_results": {"notes": ["The face has states of its own at the Fermi level. Moments or a larger reconstruction could open a gap and lower the energy.", "In the slab's middle the Fermi level lies 0.2 eV above the crystal's gap. In a thick crystal, charge would pass between the face and the inside and bend the bands, so the ionisation energy and the affinity may be too high by about as much.", "HSE06 was run on a mesh that is coarse for a slab with no gap, so its band edges are less sure."]}, "run_times": {"this_property": ["The learned potential PET-OMat, first guess at the structure, which DFT may not use (6 atoms): 14 s on 4 vCPUs (AMD EPYC).", "The learned potential PET-OMat, screening and relaxations of candidate slabs, 3 runs (at most 128 atoms): from 30 s (1 face) to 3.3 min (13 faces) on 16 vCPUs (AMD EPYC), summing to 4.6 min.", "r²SCAN+rVV10 relaxation in a fixed cell, 7 runs (cell with vacuum): from 27 s (24 atoms, 16 k-points, 4 steps) to 2.2 min (48 atoms, 27 k-points, 6 steps) on 16 vCPUs (AMD EPYC), summing to 7.4 min.", "r²SCAN+rVV10 single point, 4 runs: from 19 s (24 atoms, 9 k-points, cell with vacuum) to 39 s (24 atoms, 25 k-points, cell with vacuum) on 4 vCPUs (AMD EPYC), summing to 2.0 min.", "r²SCAN+rVV10 single point, 8 runs: from 20 s (30 atoms, 6 k-points, cell with vacuum) to 3.2 min (48 atoms, 56 k-points, cell with vacuum) on 16 vCPUs (AMD EPYC), summing to 8.8 min.", "r²SCAN+rVV10 single point with band energies, 3 runs (cell with vacuum): from 57 s (36 atoms, 25 k-points, bands at 28 k-points) to 4.9 min (48 atoms, 56 k-points, bands at 21 k-points) on 16 vCPUs (AMD EPYC), summing to 7.5 min.", "r²SCAN+rVV10 single point with band energies (6 atoms, 147 k-points, bands at 1 k-point): 9 s on 4 vCPUs (AMD EPYC).", "HSE06 single point (6 atoms, 147 k-points): 16 s on 16 vCPUs (AMD EPYC).", "HSE06 single point, 4 runs: from 41 s (6 atoms, 147 k-points) to 28 min (30 atoms, 10 k-points, cell with vacuum) on 16 vCPUs (AMD EPYC), summing to 59 min.", "HSE06 single point with band energies (6 atoms, 147 k-points, bands at 3 k-points): 39 s on 16 vCPUs (AMD EPYC).", "Together these used 24 vCPU-hours.", "These runs were for 3 cuts of its faces together."]}}